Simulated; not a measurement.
{"material": "amorphous SiO₂/largely crystalline HfO₂ with an oxide layer of 50% Pr and 50% Ti, at 3.6×10¹⁴ cations/cm²", "family": "thinner and thicker dipole layers between amorphous silica and largely crystalline hafnia", "design": {"dopant": "Pr", "codopant": "Ti", "share": 50, "cations": 4}, "added_cations_1e14_per_cm2": {"Pr": 1.81, "Ti": 1.81}, "method": "Learned potentials made this structure. NEP89 quenched the two films, and PET-MAD relaxed them, and then, with every mass set to 25 u, melted the middle of the stack at 5000 K, held it at 3200 K for 4.5 ps, cooled it to 1400 K in 9 ps and then to 100 K, and relaxed it. r²SCAN in our DFT code at 500 eV (PAW, Γ point, dipole correction) then relaxed it for up to 12 steps, towards 0.12 eV/Å. Atoms tagged 0 stayed where the potentials put them, and those tagged 2 moved as one body. The undoped stacks' and crystalline oxides' values were calculated beforehand in our DFT code, with the same PAW files. A threshold shift is the vacuum step of a blank, which is the same stack with a layer of HfO₂, less this stack's. The learned potential is poor for open 4f shells, so it melted La in place of Pr, and only the DFT relaxation tells the two apart. There Pr is trivalent, with its 4f electrons held in the core, so their levels are left out of the gap. The blank's layer has as many cations as this one. What HSE06 adds to the blank is taken from a blank with eight. No cell was tested for whether bonds still join the silica to the hafnia.", "check_against_measurements": "At this dose the method failed its check. With La, Al and Y, mean shifts from the blank were 0.165 V off, where predicting no shift gives 0.166, though the three came out in the measured order. From the stack with no layer, which wasn't the check's zero, they were 0.05 V off. The measured values were interpolated or scaled from other doses, and the other elements and quantities are unchecked at this one. No measured shift was compared for Pr. Measured with Ti alone, in other stacks: about +0.25 V for 1 nm of its oxide (Maeng et al., Applied Physics Letters 96, 082905, 2010).", "limits": "There is no silicon channel, gate metal or fixed charge, and the layer was put at the interface by hand. The potentials have no explicit long-range electrostatics. PET-MAD's energies favour large dipoles more than r²SCAN's do, so it probably exaggerates differences between layers. The slab's free faces can set its gap. The melt's height is fixed by an assumed volume for each oxide, which the added thickness mostly repeats.", "note": "This is one small glass. Its step scatters from glass to glass by 0.6 to 1.2 V, depending on the layer, so only the mean of many is a prediction. A state's shares are as our DFT code divides it among the atoms, and another division would give other shares.", "caution": "Some of these results are doubtful; see the notes after them.", "zero_of_the_shifts": "The blank only adds HfO₂ to HfO₂, which should shift nothing, yet its vacuum step lies 0.21 ± 0.05 V from that of the stack with no layer, for an unknown cause. So the zero of these shifts is unsure by about that much, and those from the blank were mostly more negative than the measured ones.", "threshold_shift_of_all_cells_V": {"mean": -0.266, "standard_error": 0.067, "cells": 128, "mean_from_the_stack_with_no_layer": -0.053}, "r2SCAN": {"vacuum_step_hafnia_less_silica_eV": -0.428, "slab_gap_eV": 3.681, "highest_filled_state_shares": {"O": 0.95, "Si": 0.01, "Hf": 0.02, "Pr": 0.0, "Ti": 0.01}, "lowest_empty_state_shares": {"O": 0.55, "Si": 0.42, "Hf": 0.0, "Pr": 0.0, "Ti": 0.03}, "threshold_shift_V": -1.41, "largest_force_left_eV_per_angstrom": 0.491, "dopants": {"Pr": {"effective_coordination_number": 5.09, "oxygen_bond_angstrom": 2.389, "share_of_its_oxygens_on_Si": 0.11, "share_of_its_oxygens_on_Hf": 0.78}, "Ti": {"effective_coordination_number": 5.09, "oxygen_bond_angstrom": 1.918, "share_of_its_oxygens_on_Si": 0.36, "share_of_its_oxygens_on_Hf": 0.55}}, "Si_O_Si_bridges": 42, "oxygens_on_one_Si": 11, "O_O_bonds": 0}, "structure_from_the_learned_potentials": {"cell_angstrom": [10.5, 10.5, 28.0], "elements": "O Si Si O O Si Si O O Si O O O O O O Si Si O O O O O Si O O O O O Si O O Si Si Si O O O O O Si O Si O O Si O Si O O O O O O Si Si Si O Si O Si O O O O O Si Si Si O O O O O O O Hf O O Hf Hf O Hf O Hf O O Hf O O O Hf O O Hf O Hf O O Hf O O O O Hf O O O Hf Hf O O O Hf O Hf O Hf O O O Hf O Hf O Hf O O O Hf O O Hf O O Hf O Hf O O O Hf O O O O O Pr O O O Ti O Ti Pr", "tags": "01110110100100100000110011110000010110001101001101000110001101001101100012212112121121211212222111121122221221122221211121122112121112212211212211111111111", "positions_angstrom": [[3.617, 1.126, 7.4], [8.993, 1.344, 12.015], [6.372, 1.179, 10.703], [7.188, 0.511, 9.451], [2.63, 7.328, 5.574], [4.946, 7.782, 13.079], [3.383, 0.169, 10.734], [6.095, 4.151, 5.811], [8.276, 2.498, 15.462], [1.507, 3.139, 6.196], [9.418, 0.23, 6.028], [3.564, 9.148, 9.979], [2.141, 4.634, 5.958], [0.182, 6.115, 6.02], [6.102, 2.722, 10.165], [10.441, 2.784, 5.864], [6.279, 2.517, 6.001], [1.749, 6.162, 6.35], [7.219, 9.412, 6.879], [8.988, 1.961, 7.95], [2.307, 0.044, 11.952], [6.283, 2.896, 13.762], [2.459, 2.173, 5.3], [8.832, 9.543, 6.98], [4.484, 9.216, 13.634], [4.939, 0.505, 11.081], [9.972, 6.519, 11.073], [0.523, 8.612, 12.031], [9.32, 8.074, 6.584], [2.61, 7.685, 8.669], [4.846, 8.746, 6.341], [6.202, 2.205, 7.6], [6.778, 5.261, 6.801], [7.87, 3.187, 14.071], [9.443, 6.507, 6.956], [9.466, 1.408, 10.44], [10.396, 6.845, 13.797], [1.699, 2.822, 7.791], [9.465, 6.393, 8.587], [7.808, 2.2, 5.549], [0.494, 7.022, 12.311], [5.215, 7.699, 11.415], [3.26, 8.761, 6.117], [1.813, 6.178, 12.034], [5.09, 1.649, 5.284], [9.194, 1.832, 6.326], [2.853, 1.392, 9.791], [0.974, 9.984, 12.762], [9.324, 9.931, 8.479], [8.25, 4.781, 14.255], [3.969, 6.852, 8.983], [2.619, 8.9, 7.595], [6.53, 4.688, 8.301], [1.229, 7.96, 9.643], [4.921, 3.55, 14.416], [3.077, 2.262, 8.428], [6.088, 8.315, 7.247], [6.265, 6.781, 6.756], [10.496, 6.969, 9.662], [7.406, 0.887, 11.933], [3.602, 1.123, 5.77], [3.78, 3.923, 13.311], [8.343, 5.433, 6.457], [1.749, 6.509, 7.957], [4.158, 2.544, 15.471], [5.48, 4.962, 15.01], [5.746, 3.326, 8.678], [8.743, 0.847, 9.11], [4.798, 7.992, 9.925], [5.972, 8.356, 8.879], [3.092, 10.142, 5.267], [4.138, 3.494, 8.528], [9.02, 6.673, 15.79], [0.364, 7.912, 20.71], [0.412, 9.663, 22.664], [9.384, 4.564, 17.023], [1.778, 9.662, 21.19], [8.618, 0.84, 17.52], [6.802, 9.601, 18.989], [7.027, 2.655, 21.208], [0.367, 7.853, 18.658], [5.616, 0.91, 20.72], [8.125, 2.865, 17.444], [9.144, 8.408, 17.824], [9.619, 4.406, 22.3], [4.196, 9.682, 18.738], [8.471, 9.659, 22.73], [0.335, 4.336, 18.574], [6.885, 4.655, 17.216], [8.138, 4.405, 20.921], [3.82, 4.598, 17.101], [7.027, 6.156, 21.208], [3.214, 9.66, 22.724], [8.473, 6.159, 22.73], [1.778, 2.661, 21.187], [6.742, 7.592, 16.834], [6.972, 6.197, 15.051], [4.293, 2.505, 18.327], [8.784, 9.482, 15.299], [7.03, 9.657, 21.203], [1.343, 9.529, 19.101], [1.699, 2.83, 19.02], [5.657, 2.655, 22.68], [5.612, 4.404, 20.722], [1.777, 6.162, 21.189], [2.893, 7.912, 20.906], [1.137, 7.881, 16.762], [8.142, 7.907, 20.916], [9.617, 7.908, 22.3], [5.321, 4.45, 18.536], [6.784, 6.264, 19.146], [5.613, 7.9, 20.721], [8.472, 2.655, 22.733], [9.619, 0.908, 22.298], [5.658, 6.153, 22.68], [7.701, 9.707, 16.958], [0.362, 4.41, 20.708], [5.337, 0.741, 18.629], [4.307, 6.275, 18.766], [4.04, 7.921, 16.764], [0.414, 2.661, 22.665], [10.295, 8.294, 15.297], [9.556, 2.838, 18.828], [4.36, 4.409, 22.302], [5.656, 9.657, 22.671], [2.88, 6.374, 17.111], [1.259, 3.901, 16.71], [2.896, 0.909, 20.904], [1.666, 6.165, 18.805], [4.36, 7.908, 22.302], [1.98, 5.917, 15.267], [6.426, 7.399, 13.671], [5.325, 7.984, 18.512], [2.891, 4.414, 20.906], [0.413, 6.159, 22.666], [8.244, 6.288, 17.751], [0.366, 0.915, 20.708], [4.362, 0.908, 22.3], [9.696, 6.12, 19.042], [6.718, 2.648, 18.96], [8.144, 0.907, 20.913], [0.073, 4.988, 15.205], [3.215, 2.66, 22.716], [3.215, 6.162, 22.721], [5.873, 0.155, 16.73], [3.877, 6.659, 13.49], [0.95, 4.212, 13.719], [3.706, 9.977, 15.593], [10.167, 0.455, 12.692], [8.847, 2.713, 12.846], [2.308, 1.123, 16.769], [2.962, 2.81, 16.978], [1.225, 9.566, 14.32], [2.59, 5.297, 13.522], [0.428, 0.942, 18.278]]}, "structure_after_r2SCAN": {"cell_angstrom": [10.5, 10.5, 28.0], "elements": "O Si Si O O Si Si O O Si O O O O O O Si Si O O O O O Si O O O O O Si O O Si Si Si O O O O O Si O Si O O Si O Si O O O O O O Si Si Si O Si O Si O O O O O Si Si Si O O O O O O O Hf O O Hf Hf O Hf O Hf O O Hf O O O Hf O O Hf O Hf O O Hf O O O O Hf O O O Hf Hf O O O Hf O Hf O Hf O O O Hf O Hf O Hf O O O Hf O O Hf O O Hf O Hf O O O Hf O O O O O Pr O O O Ti O Ti Pr", "tags": "01110110100100100000110011110000010110001101001101000110001101001101100012212112121121211212222111121122221221122221211121122112121112212211212211111111111", "positions_angstrom": [[3.617, 1.126, 7.4], [9.131, 1.323, 11.965], [6.442, 1.209, 10.721], [7.22, 0.535, 9.452], [2.63, 7.328, 5.574], [5.2, 7.863, 12.969], [3.453, 0.203, 10.765], [6.095, 4.151, 5.811], [8.672, 2.775, 15.252], [1.507, 3.139, 6.196], [9.418, 0.23, 6.028], [3.589, 9.164, 10.024], [2.141, 4.634, 5.958], [0.182, 6.115, 6.02], [6.139, 2.741, 10.159], [10.441, 2.784, 5.864], [6.279, 2.517, 6.001], [1.749, 6.162, 6.35], [7.219, 9.412, 6.879], [8.988, 1.961, 7.95], [2.422, 0.142, 12.01], [6.566, 2.829, 13.691], [2.459, 2.173, 5.3], [8.832, 9.543, 6.98], [4.574, 9.213, 13.576], [5.014, 0.531, 11.086], [10.079, 6.602, 11.16], [0.841, 8.606, 12.075], [9.32, 8.074, 6.584], [2.61, 7.685, 8.669], [4.846, 8.746, 6.341], [6.202, 2.205, 7.6], [6.778, 5.261, 6.801], [8.125, 3.327, 13.854], [9.443, 6.507, 6.956], [9.583, 1.349, 10.39], [10.993, 6.854, 13.862], [1.699, 2.822, 7.791], [9.465, 6.393, 8.587], [7.808, 2.2, 5.549], [0.796, 7.003, 12.293], [5.511, 7.885, 11.328], [3.26, 8.761, 6.117], [1.99, 6.065, 11.829], [5.09, 1.649, 5.284], [9.194, 1.832, 6.326], [2.899, 1.394, 9.791], [1.129, 10.012, 12.823], [9.324, 9.931, 8.479], [8.194, 4.934, 13.76], [3.969, 6.852, 8.983], [2.619, 8.9, 7.595], [6.53, 4.688, 8.301], [1.224, 7.969, 9.622], [5.222, 3.498, 14.343], [3.077, 2.262, 8.428], [6.088, 8.315, 7.247], [6.265, 6.781, 6.756], [10.494, 6.964, 9.694], [7.525, 0.908, 11.907], [3.602, 1.123, 5.77], [4.124, 3.76, 13.161], [8.343, 5.433, 6.457], [1.749, 6.509, 7.957], [4.53, 2.499, 15.445], [5.703, 4.957, 14.908], [5.746, 3.326, 8.678], [8.772, 0.841, 9.106], [4.818, 8.018, 9.926], [5.972, 8.356, 8.879], [3.092, 10.142, 5.267], [4.138, 3.494, 8.528], [9.273, 6.615, 15.607], [1.023, 7.885, 20.613], [1.072, 9.636, 22.568], [9.99, 4.575, 16.918], [2.438, 9.634, 21.093], [9.213, 0.899, 17.21], [7.438, 9.63, 18.878], [7.687, 2.628, 21.112], [0.962, 7.786, 18.532], [6.275, 0.882, 20.623], [8.714, 2.882, 17.247], [9.979, 8.682, 17.415], [10.278, 4.378, 22.204], [4.804, 9.719, 18.662], [9.13, 9.632, 22.634], [0.884, 4.352, 18.531], [7.399, 4.676, 17.014], [8.798, 4.377, 20.825], [4.447, 4.504, 17.143], [7.687, 6.128, 21.111], [3.873, 9.632, 22.628], [9.132, 6.132, 22.633], [2.438, 2.633, 21.091], [7.258, 7.674, 16.876], [7.227, 6.186, 14.901], [4.864, 2.445, 18.342], [8.95, 9.359, 15.032], [7.69, 9.63, 21.107], [1.969, 9.441, 18.93], [2.276, 2.792, 18.915], [6.317, 2.628, 22.584], [6.271, 4.377, 20.625], [2.436, 6.134, 21.093], [3.553, 7.885, 20.809], [1.454, 7.172, 16.579], [8.801, 7.88, 20.82], [10.277, 7.88, 22.203], [5.957, 4.445, 18.487], [7.363, 6.137, 19.056], [6.272, 7.873, 20.625], [9.131, 2.627, 22.637], [10.279, 0.881, 22.202], [6.317, 6.126, 22.584], [8.181, 9.752, 16.792], [1.021, 4.383, 20.612], [5.964, 0.762, 18.581], [4.907, 6.275, 18.658], [4.468, 7.946, 16.703], [1.074, 2.634, 22.569], [10.545, 8.302, 15.32], [10.124, 2.827, 18.689], [5.02, 4.382, 22.206], [6.316, 9.63, 22.574], [3.464, 6.261, 17.031], [1.955, 4.12, 16.769], [3.555, 0.882, 20.807], [2.282, 6.135, 18.838], [5.02, 7.881, 22.206], [2.879, 5.753, 15.046], [6.629, 7.553, 13.689], [5.867, 8.0, 18.454], [3.551, 4.386, 20.81], [1.073, 6.132, 22.57], [8.721, 6.207, 17.566], [1.026, 0.888, 20.612], [5.021, 0.88, 22.204], [10.192, 6.188, 18.882], [7.342, 2.664, 18.806], [8.804, 0.88, 20.817], [0.862, 5.195, 15.288], [3.874, 2.633, 22.62], [3.874, 6.135, 22.625], [6.398, 0.228, 16.622], [4.23, 6.576, 13.054], [1.306, 4.228, 13.767], [4.253, 10.114, 15.628], [10.27, 0.405, 12.662], [9.069, 2.765, 12.648], [2.741, 1.127, 16.748], [3.475, 2.799, 17.094], [1.365, 9.653, 14.399], [3.027, 5.212, 13.268], [0.923, 0.874, 18.222]]}, "notes_on_the_results": {"known_limit": "Where our DFT code holds a lanthanide's 4f shell in the core, it uses pslibrary's PAW files with an added f projector. That projector was set by agreement with VASP, so a repeat in VASP isn't wholly independent. "}, "run_times": ["melt and quench of 2 cells with the learned potential PET-MAD, 64 runs (155 atoms): 2,982 to 7,378 s each on 4 vCPUs (AMD EPYC, Intel Xeon).", "r²SCAN relaxation in our DFT code, 128 runs (155 atoms): 131 to 1,157 s each on 16 vCPUs (AMD EPYC, Intel Xeon).", "HSE06 single point in our DFT code, 4 runs (155 atoms): 582 to 663 s each on 16 vCPUs (AMD EPYC)."]}